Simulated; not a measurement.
{"formula": "Ca2PbCl6", "space_group": "P-31m", "property": "Bader charges", "method": {"name": "r²SCAN+rVV10, with Bader's analysis of the density", "program": "our DFT code", "known_error": "In our tests on over 100 crystals, our DFT code's and VASP's mean charges of an element differed by 0.01 e in the median, and by about 0.3 e at most, in perchlorates, where our DFT code's match a calculation with all the electrons."}, "notes": ["A Bader charge is not an oxidation state: in a salt it's usually smaller, and in an alloy it also counts how the atoms share the space.", "Our own script averages the atoms' charges, and gives any maximum of the density on a bond between two like atoms of a non-metal or metalloid to those atoms.", "The values leave out spin–orbit coupling.", "The remaining notes are on the crystal's structure and ground state.", "Without spin–orbit coupling, the gap in r²SCAN+rVV10 of a halide of Tl or Pb is typically about 10% too narrow.", "With spin–orbit coupling a gap in r²SCAN+rVV10 is usually too narrow, so it needn't be nearer the real one than the gap without."], "structure": {"cell": {"a": 6.997, "c": 6.094}, "sites": [["Ca", "2c", "1/3", "2/3", 0], ["Pb", "1b", 0, 0, 0.5], ["Cl", "6k", 0.3494, 0, 0.2447]], "relaxed_in": "r²SCAN+rVV10", "starting_structure": "a calculated one from the Alexandria database"}, "values": {"mean_charges_e": {"Ca": 1.6, "Pb": 1.39, "Cl": -0.76}, "mean_basin_volumes_Å3": {"Ca": 13.0, "Pb": 24.6, "Cl": 34.3}}, "ground_state": {"method": "r²SCAN+rVV10", "program": "our DFT code", "energy_above_hull_meV_per_atom": 36, "magnetic_order": "none"}, "run_times": {"this_property": ["Our DFT code, r²SCAN+rVV10 single point with Bader charges (9 atoms, 150 k-points): 11 s on 4 vCPUs (AMD EPYC)."]}}